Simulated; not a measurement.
{"formula": "Y3Co", "space_group": "C2/m", "property": "a calculation that gave no result", "of": {"calculation": "the spins' linear response", "settings": {"transition": "Curie", "functional": "r2SCAN"}}, "method": {"name": "the spins' linear response, for the crystal as relaxed in r²SCAN", "program": "dft"}, "notes": ["The remaining notes are on the crystal's structure and ground state.", "r²SCAN puts the magnetic metals Cr, Fe and Co too low in energy beside many of their compounds, so one that has been made can seem unstable, most of all where that element is among its competing phases.", "r²SCAN can give a metal moments that are too large, or that the real one lacks, and can choose the wrong order."], "caution": "The crystal's structure or ground state is in some doubt; see the notes after the results.", "structure": {"cell": {"a": 12.401, "b": 3.596, "c": 19.469, "beta": 94.83}, "sites": [["Y", "4i", 0.0807, 0, 0.3805], ["Y", "4i", 0.0826, 0, 0.8812], ["Y", "4i", 0.3541, 0, 0.4536], ["Y", "4i", 0.3546, 0, 0.9548], ["Y", "4i", 0.3641, 0, 0.2769], ["Y", "4i", 0.3657, 0, 0.7773], ["Co", "4i", 0.2484, 0, 0.1419], ["Co", "4i", 0.2506, 0, 0.6423]], "relaxed_in": "r²SCAN", "starting_structure": "a calculated one from the Alexandria database"}, "ground_state": {"method": "r²SCAN", "program": "dft", "energy_above_hull_meV_per_atom": 12, "magnetic_order": "ferrimagnetic"}, "notes_on_the_results": {"notes": ["The calculation in r²SCAN gave no ordering temperature. The response couldn't be completed, as happens where a moment dies on the finer mesh or the state is unstable, so there are no values.", "The remaining notes are on the crystal's structure and ground state.", "The crystal's relaxation began in space group Cmcm with 8 atoms in the primitive cell, and didn't keep that symmetry.", "Against the structure on which the magnetic orders were first compared, the lowest one's relaxation strains the crystal by up to 5.9% and shifts atoms by up to 0.33 Å."]}, "run_times": {"this_calculation": ["r²SCAN single point (16 atoms, 40 k-points, spin-polarised, light settings): 69 s on 16 vCPUs (Intel Xeon).", "r²SCAN single point with exchange couplings, stopped by an error (16 atoms, 240 k-points, spin-polarised): 18 min on 16 vCPUs (Intel Xeon).", "Together these used 5.2 vCPU-hours."]}}